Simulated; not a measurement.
{"formula": "AgGeO3", "space_group": "Pmma", "property": "relaxed structure and formation energy", "method": {"name": "r²SCAN+rVV10", "program": "dft", "known_error": "On layered crystals in our tests, it missed measured formation enthalpies by 0.08 eV per atom and volumes by 1.9% on average. Its competing phases and elements may have used any of our builds. Put on one zero, their energies agreed within 0.13 meV per atom in nine of ten, but about one magnetic run in fifty ended in another state."}, "notes": ["DFT took every step of the relaxation. No distortion of lower symmetry was looked for, except any that an order of spins or orbitals brings, so the crystal may be unstable against one.", "The hull is built from a list of measured and predicted phases of these elements, in the same method. Most of those were relaxed by a learned potential and then loosely by DFT, which in a few left the potential's cell as it was.", "In our tests the cohesive energies of 22 transition metals missed by 0.4 eV per atom on average, and a compound carries its elements' errors in proportion.", "A label such as O1 counts that element's sites, in the structure's order.", "The formation energy is relative to fcc Ag, diamond Ge and O₂ molecules.", "Its gap is called direct or indirect in the zone of the magnetic cell, which is twice as large as the crystal's primitive cell and folds its bands.", "Without a U, the gap in r²SCAN+rVV10 of a compound with moments on an open d shell can be several times too narrow.", "r²SCAN+rVV10 can choose the wrong magnetic order, or give one to a crystal that really has none."], "caution": "Some of these results are doubtful; see the notes after them.", "structure": {"cell": {"a": 10.714, "b": 3.172, "c": 3.759}, "sites": [["Ag", "2a", 0, 0, 0], ["Ge", "2f", 0.25, 0.5, 0.4265], ["O", "2e", 0.25, 0, 0.6547], ["O", "4j", 0.1094, 0.5, 0.19]], "relaxed_in": "r²SCAN+rVV10", "before_relaxation": {"source": "a calculated one from the Alexandria database", "space_group": "Pmma", "cell": {"a": 9.955, "b": 3.181, "c": 4.999}, "sites": [["Ag", "2a", 0, 0, 0], ["Ge", "2f", 0.25, 0.5, 0.388], ["O", "2e", 0.25, 0, 0.5723], ["O", "4j", 0.1002, 0.5, 0.1958]]}}, "values": {"formation_energy_eV_per_atom": -1.072, "energy_above_hull_meV_per_atom": 145, "cohesive_energy_eV_per_atom": 4.23, "band_gap_eV": 0.68, "gap_is_direct": false, "least_direct_gap_eV": 0.8, "density_g_per_cm3": 5.94, "volume_Å3_per_atom": 12.77, "magnetic_order": "antiferromagnetic", "kind_of_order_is_decided_in_this_method": true, "net_moment_μB_per_formula_unit": 0.0, "dimensions_of_bonding": 2, "is_polar": false, "nearest_neighbours_Å": {"Ge–O": 1.75, "Ag–O": 2.1}, "neighbours": {"Ag": "6 O (4 at 2.10 and 2 at 2.98 Å) [AgO₄ square, angles 82 to 98°]", "Ge": "4 O (2 at 1.75 and 2 at 1.80 Å) [GeO₄ tetrahedron, angles 104 to 123°]", "O1": "2 Ge at 1.80 Å (123° apart) and 2 Ag at 2.98 Å", "O2": "1 Ge at 1.75 Å and 2 Ag at 2.10 Å"}, "shortest_distances_of_other_pairs_Å": {"Ag–Ag": 3.17, "Ge–Ge": 3.17, "Ag–Ge": 3.5}, "lowest_mixture_of_other_formulas": [{"formula": "GeO2", "space_group": "P4_2/mnm", "share_of_atoms": 0.6, "formation_energy_eV_per_atom": -1.903, "structure_is_from": "the Materials Project"}, {"formula": "AgO", "space_group": "P2_1/c", "share_of_atoms": 0.4, "formation_energy_eV_per_atom": -0.188, "structure_is_from": "the Materials Project"}], "energy_above_that_mixture_meV_per_atom": 145, "lower_form_from_a_second_start": {"space_group": "Pmma", "cell": {"a": 7.516, "b": 3.108, "c": 5.426}, "sites": [["Ag", "2a", 0, 0, 0], ["Ge", "2f", 0.25, 0.5, 0.4431], ["O", "2e", 0.25, 0, 0.6072], ["O", "4j", 0.0608, 0.5, 0.2509]]}}, "notes_on_the_results": {"notes": ["The crystal's relaxation moved far from the starting structure.", "Through its 6 O, Ag shares edges with 2 Ag, and corners with 2 Ag (Ag–O–Ag 128°) and 8 Ge. Through its 4 O, Ge shares corners with 8 Ag and 2 Ge (Ge–O–Ge 123°).", "The strongest bonds, judged by their lengths, form layers, and the shortest contact between those is O–O at 2.97 Å.", "Started from a learned potential's guess instead, DFT relaxes the crystal into another form, with space group Pmma and 12.67 Å³ per atom, which is 10 meV per atom lower. That form is antiferromagnetic, with moments of up to 0.45 μB within atomic spheres.", "Neighbours in that form: Ag has 6 O (4 at 2.12 and 2 at 2.84 Å) [AgO₄ square, angles 85 to 95°]. Ge has 4 O (2 at 1.76 and 2 at 1.79 Å) [GeO₄ tetrahedron, angles 107 to 120°]. O1 has 2 Ge at 1.79 Å (120° apart) and 2 Ag at 2.84 Å. O2 has 1 Ge at 1.76 Å and 2 Ag at 2.12 Å. The shortest Ag–Ag distance is 3.11 Å, Ge–Ge 3.11 Å and Ag–Ge 3.42 Å.", "In that form the strongest bonds, judged by their lengths, form layers, but the longer bonds between those, of which the shortest is Ag–O at 2.84 Å, add up to enough for the network to count as three-dimensional. They wouldn't if all were about 0.1 Å longer, so calling it three-dimensional says little about how firmly the layers hold.", "The other values and the later notes are of the crystal, and not of that form.", "Another structure of this formula, one from the Materials Project in space group Pmma too but with its atoms arranged differently, lies 40 meV per atom below the crystal. That structure has a formation energy of −1.112 eV per atom and 10.7 Å³ per atom, and is listed with 10 atoms in its primitive cell. On its own mesh of k-points, that structure's gap is 0.3 eV in r²SCAN+rVV10 (a full calculation may find another magnetic order, and a gap that differs by about 1 eV)."]}, "run_times": {"relaxation_and_ground_state": ["The learned potential PET-MAD, first guess at the structure, which DFT may not use (10 atoms): 9 s on 4 vCPUs (AMD EPYC).", "r²SCAN+rVV10 single point, 20 runs (10 atoms): from 7 s (144 k-points, light settings) to 27 s (112 k-points, spin-polarised, light settings) on 4 vCPUs (AMD EPYC), summing to 4.7 min.", "r²SCAN+rVV10 single point, 28 runs (spin-polarised): from 5 s (20 atoms, 72 k-points, light settings) to 15 s (20 atoms, 56 k-points, light settings) on 16 vCPUs (AMD EPYC), summing to 4.2 min.", "r²SCAN+rVV10 relaxation, 19 runs: from 10 s (10 atoms, 300 k-points, 8 steps) to 72 s (40 atoms, 84 k-points, spin-polarised, 9 steps) on 16 vCPUs (AMD EPYC), summing to 6.9 min.", "r²SCAN+rVV10 relaxation (10 atoms, 112 k-points, 6 steps): 17 s on 4 vCPUs (AMD EPYC).", "r²SCAN+rVV10 single point with band energies, 4 runs (20 atoms, 150 k-points, spin-polarised): from 11 s (bands at 5 k-points) to 26 s (bands at 81 k-points) on 16 vCPUs (AMD EPYC), summing to 68 s.", "Together these used 3.6 vCPU-hours."]}}